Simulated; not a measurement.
{"formula": "TlAuSnTe2", "space_group": "P2/c", "property": "electric field gradients and quadrupole couplings", "method": {"name": "r²SCAN+rVV10", "program": "dft", "known_error": "These runs use's own PAW data, which differ from the ground state's."}, "notes": ["The gradients are for atoms at rest. Vzz is the tensor's principal value of largest size. A coupling is the size of eQVzz/h, for the isotope's tabulated quadrupole moment Q (Stone, IAEA, INDC(NDS)-0833, 2021).", "Spin–orbit coupling is left out, which can move the gradients at and beside Tl, Au, Sn and Te. In our tests it moved some heavy elements' by next to nothing, and Bi's in Bi₂Se₃ by over half.", "We haven't compared a gradient at Tl with measurement, so the known error doesn't cover it."], "caution": "Some of these results are doubtful; see the notes after them.", "structure": {"cell": {"a": 8.156, "b": 4.915, "c": 8.822, "beta": 113.31}, "sites": [["Tl", "2e", 0, 0.3019, 0.25], ["Au", "2b", 0.5, 0.5, 0], ["Sn", "2f", 0.5, 0.8382, 0.25], ["Te", "4g", 0.236, 0.2025, 1.0142]], "relaxed_in": "r²SCAN+rVV10", "starting_structure": "a calculated one from the Alexandria database"}, "values": {"sites": {"Tl": {"Vzz_1e21_V_per_m2": 3.63, "asymmetry": 0.72}, "Au": {"Vzz_1e21_V_per_m2": 30.9, "asymmetry": 0.74, "Vzz_axis": "at 89° to its shortest bond (to Te)", "isotope": "197Au", "quadrupole_coupling_size_MHz": 408, "highest_NQR_line_MHz": 222}, "Sn": {"Vzz_1e21_V_per_m2": 14.0, "asymmetry": 0.29}, "Te": {"Vzz_1e21_V_per_m2": -30.9, "asymmetry": 0.6}}}, "ground_state": {"method": "r²SCAN+rVV10", "program": "dft", "energy_above_hull_meV_per_atom": 57, "magnetic_order": "none"}, "notes_on_the_results": {"notes": ["By Löwdin's projections in the DFT code, Au's d orbitals hold 9.66 electrons, and dxy + dx²−y² − (dxz + dyz)/2 − dz² is −0.19, with z along the axis of Vzz. These counts move charge from anions to cations, so they compare only between sites with like neighbours, and to about 0.03 electron. A positive imbalance makes Vzz more positive, but uneven p orbitals, which aren't counted, often outweigh it.", "The gradient at Au is less sure than the known error says. Those of linear gold(I) were 11 to 38% too small, and those of square-planar gold(III) up to 1.9 mm/s off, most of all where the measured one is near zero.", "At Tl, Sn and Te, a coarser mesh of k-points may change the gradient by up to a quarter, or by 0.04 × 10²¹ V/m² where it is small."]}, "run_times": {"this_property": ["r²SCAN+rVV10 single point with electric field gradients (10 atoms, 1,260 k-points): 54 s on 16 vCPUs (Intel Xeon).", "r²SCAN+rVV10 single point with electric field gradients on a coarser k-mesh as a check (10 atoms, 588 k-points): 88 s on 4 vCPUs (Intel Xeon).", "r²SCAN+rVV10 single point (10 atoms, 270 k-points): 28 s on 16 vCPUs (Intel Xeon).", "Together these used 28 vCPU-minutes."]}}